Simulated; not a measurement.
{"formula": "Ga2AlSb3", "space_group": "I-4m2", "property": "point defect", "of": {"defect": "Sb vacancy", "site": ["Sb", "2c", 0, 0.5, 0.25]}, "method": {"name": "r²SCAN+rVV10 supercell at one k-point, searched from several starting structures in PBEsol, corrected for its size, and set against HSE06's band edges", "program": "VASP 6.6.1, with our DFT code for the band edges and the permittivity, and pydefect 0.10.1 for the correction", "known_error": "Seven anion vacancies' levels were 0.6 eV from measured ones on average; formation energies were 0.5 eV off for Schottky and Frenkel pairs, nearly all in halides, and a like calculation of neutral oxygen vacancies was 0.8 eV off."}, "notes": ["Charges from +3 to −3 were calculated, in a supercell of 54 atoms whose images lie 13.0 Å apart. There, at one mean-value k-point, away from Γ, VASP relaxed 20 defect structures with PBEsol, and then, with r²SCAN+rVV10, the best at each charge that the defect held. A relaxation stops, often at its first step in the second functional, once it is predicted to gain under 4 meV more in the first or 8 meV in the second, and that gain is counted. One that runs out of steps may have up to 50 meV left. The size correction (after Kumagai and Oba) uses a static permittivity of 14.3 to 14.4 by axis. Of two sites it is on the one that is lowest at a charge of +3, by 0.06 eV in PBEsol. Its other charges were started only there, and on another site its levels may differ.", "The remaining notes are on the crystal's structure and ground state.", "Without spin–orbit coupling, a narrow gap in r²SCAN+rVV10 of a compound of Sb, Te, Hg or Tl can be too wide as well as too narrow.", "With spin–orbit coupling a gap in r²SCAN+rVV10 is usually too narrow, so it needn't be nearer the real one than the gap without."], "caution": "Some of these results are doubtful; see the notes after them.", "structure": {"cell": {"a": 4.329, "c": 18.37}, "sites": [["Ga", "4e", 0, 0, 0.3328], ["Al", "2a", 0, 0, 0], ["Sb", "2c", 0, 0.5, 0.25], ["Sb", "4f", 0, 0.5, 0.584]], "relaxed_in": "r²SCAN+rVV10", "starting_structure": "a guess, made by putting other elements into another crystal's structure, and relaxing or resizing it with learned potentials"}, "values": {"host_band_gap_eV": 1.18, "stable_charges": [1, 0, -1, -3], "further_charges_may_be_stable": true, "transition_levels": [{"charges": "+1/0", "above_valence_band_eV": 0.29, "below_conduction_band_eV": 0.89}, {"charges": "0/-1", "above_valence_band_eV": 0.31, "below_conduction_band_eV": 0.87}, {"charges": "-1/-3", "above_valence_band_eV": 0.92, "below_conduction_band_eV": 0.26}], "formation_energy_with_fermi_level_at_valence_band_top_eV": {"+1": 2.52, "0": 2.82, "-1": 3.13, "-2": 4.11, "-3": 4.97}, "formation_energy_with_fermi_level_in_mid_gap_eV": 2.54, "growth_for_these_energies": {"favours_the_defect": "most", "chemical_potentials_from_elements_at_0_K_eV": {"Sb": -0.41}, "in_equilibrium_with": ["elemental Ga", "solid GaSb from the Materials Project"]}, "opposite_growth": {"chemical_potentials_from_elements_at_0_K_eV": {"Sb": 0.0}, "in_equilibrium_with": ["elemental Sb"], "adds_to_formation_energy_eV": 0.41}, "unpaired_electrons": {"+1": 0, "0": 1, "-1": 0, "-3": 0}, "capture_of_a_carrier": {"charge_before": -3, "captures": "hole", "zero_phonon_line_eV": 0.87, "relaxation_energy_eV": 0.3, "mean_phonon_energy_meV": 12, "huang_rhys_factor": 25.7, "classical_barrier_to_nonradiative_capture_eV": 0.26, "emission_peak_if_radiative_eV": 0.56, "emission_width_at_300_K_eV": 0.3}}, "ground_state": {"method": "r²SCAN+rVV10", "program": "our DFT code", "energy_above_hull_meV_per_atom": 3, "magnetic_order": "none"}, "notes_on_the_results": {"notes": ["Aligned by the mean electrostatic potential, HSE06's valence-band top lies 0.16 eV below r²SCAN+rVV10's, and its conduction-band bottom 0.19 eV above r²SCAN+rVV10's, whose gap is 0.83 eV with the supercell's settings. These values leave out spin–orbit coupling, which narrows the ground state's gap by 0.21 eV. Unless it is said below, a deep level stays put while those edges move, so its depth changes by that edge's shift.", "The level (−1/−3) takes more than one electron at once, but there the charge −2 lies 0.05 eV higher, so near that a negative U isn't shown.", "At a charge of +1, its 4 nearest Ga (at first 2.65 Å away) move by up to 0.5 Å outwards and 0.4 Å inwards. At a charge of 0, with one unpaired electron and 42% of the atoms' spin on two Ga, its 4 nearest Ga (at first 2.65 Å away) move by up to 0.4 Å outwards and 0.7 Å inwards. At a charge of −1, its 4 nearest Ga (at first 2.65 Å away) move by up to 0.2 Å outwards and 0.8 Å inwards. At a charge of −3, its 4 nearest Ga (at first 2.65 Å away) move about 0.8 Å inwards.", "These energies put the crystal 3 meV per atom above its competing phases of other formulas, which is within the functional's error, so it is taken as level with them, which narrows the chemical potentials' range or fixes them.", "At a charge of −3 the defect can capture a hole from the valence-band top, which frees 0.87 eV. The atoms then move, by 6.8 amu^½ Å in mass-weighted distance, and give 0.30 eV to phonons, so the emission peaks at 0.56 eV. Of that relaxation, 0.02 eV is the correction for the cell's size, mostly for the ions' polarisation beyond it. The motion and its forces are only those within the cell. By the forces that set off that motion, the phonons' mean energy is 12 meV, and so the Huang–Rhys factor is 26. That makes the band 0.14 eV wide at half its height in the cold, and 0.30 eV at 300 K. The two states' parabolas cross 0.26 eV up, which is the classical barrier to capture without light. Any error in HSE06's gap passes into these energies. This capture is at the level (−2/−3), 0.87 eV above the valence-band top and 0.31 eV below the conduction-band bottom. That isn't among the levels above, since the state at a charge of −2 misses being stable by 0.05 eV where it comes nearest. In that state, with one unpaired electron and 50% of the atoms' spin on four Ga, its 4 nearest Ga (at first 2.65 Å away) move by 0.3 to 0.9 Å inwards. Stiff modes rule the phonons' mean energy, so the Huang–Rhys factor is a lower bound. In our tests in GaN, this method's emission peaks were 0.15 to 0.9 eV too low.", "That near the conduction-band bottom, and at so high a charge, (−1/−3) may not lie in the gap at all, given the error of the correction for the cell's size.", "A separate search, for the crystal's doping limits, found this defect lower, with a formation energy at the valence-band top of 4.36 eV at a charge of −3, though perhaps on another site. So a stable charge or a level may be missing or wrong here.", "The size correction reaches 1.6 eV, so the energy at a charge of −3 is less sure. The charge 0 is stable by only 0.01 eV, which is within this method's error, so it may not be stable at all."]}, "run_times": {"this_property": ["Our DFT code, r²SCAN single point, 2 runs (6 atoms): 6 s (64 k-points) and 9 s (243 k-points) on 4 vCPUs (AMD EPYC).", "Our DFT code, r²SCAN single point with band energies, 3 runs (6 atoms, 147 k-points): from 7 s (bands at 4 k-points) to 14 s (bands at 92 k-points) on 4 vCPUs (AMD EPYC), summing to 29 s.", "Our DFT code, HSE06 single point with band energies (6 atoms, 147 k-points, bands at 3 k-points): 72 s on 16 vCPUs (AMD EPYC).", "Our DFT code, r²SCAN DFPT Γ-point phonons, permittivity and Born charges with their ground state (6 atoms, 147 k-points, 1,176-point k-mesh for the density and further k-points of its own for the field's response): 53 s on 16 vCPUs (AMD EPYC).", "pydefect, finite-size charge corrections, 24 runs: 1 to 3 s each on 4 vCPUs, summing to 49 s.", "Its runs, timed or not, include those on the perfect crystal, and any on an element, but not those behind its hull of competing phases."]}}